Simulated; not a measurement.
{"formula": "K3Eu(AsO4)2", "space_group": "P2_1/m", "property": "electric field gradients and quadrupole couplings", "method": {"name": "r²SCAN", "program": "dft", "known_error": "In our tests on 74 crystals, none a known magnet or with a U, 83 quadrupole couplings lay typically 10% from the measured ones, but small ones can be far off, and in four salts with nearly degenerate d orbitals Fe's Mössbauer splittings were mostly 1.6 to 3 times too large."}, "notes": ["The gradients are for atoms at rest. Vzz is the tensor's principal value of largest size. A coupling is the size of eQVzz/h, for the isotope's tabulated quadrupole moment Q (Stone, IAEA, INDC(NDS)-0833, 2021). A site's number counts its element's sites in the structure's order.", "Spin–orbit coupling is left out, which can move the gradients at and beside Eu. In our tests it moved some heavy elements' by next to nothing, and Bi's in Bi₂Se₃ by over half.", "The gradients are those of the magnetic state, whose order, uneven filling of the orbitals or slight distortion can give a site a gradient or an asymmetry that the structure's symmetry forbids. Where it makes a site's atoms differ, the largest is given. An NQR line leaves out the hyperfine field of that order, which would split it.", "The remaining notes are on the crystal's structure and ground state.", "r²SCAN puts Eu's filled 4f levels too high, which narrows the gap of a compound of divalent Eu or closes it, and its volume can be 5% too small. It also binds trivalent Eu too weakly, by about 0.6 eV for each Eu atom beyond its usual error, in our test against measurement.", "Beside the open 4f shell of trivalent Ce, Eu or Yb, the gap in r²SCAN usually opens at the 4f levels, and was 4 to 8 times too narrow in our tests on five oxides.", "r²SCAN can choose the wrong magnetic order, or give one to a crystal that really has none."], "caution": "Some of these results are doubtful; see the notes after them.", "values": {"sites": {"K1": {"Vzz_1e21_V_per_m2": -2.24, "asymmetry": 0.11, "isotope": "39K", "quadrupole_coupling_size_MHz": 3.27, "highest_NQR_line_MHz": 1.64}, "K2": {"Vzz_1e21_V_per_m2": 1.4, "asymmetry": 0.99, "isotope": "39K", "quadrupole_coupling_size_MHz": 2.04, "highest_NQR_line_MHz": 1.18}, "K3": {"Vzz_1e21_V_per_m2": -1.5, "asymmetry": 0.33, "isotope": "39K", "quadrupole_coupling_size_MHz": 2.18, "highest_NQR_line_MHz": 1.11}, "Eu": {"Vzz_1e21_V_per_m2": null}, "As1": {"Vzz_1e21_V_per_m2": -1.43, "asymmetry": 0.76, "Vzz_axis": "at 52° to its shortest bond (to O)", "isotope": "75As", "quadrupole_coupling_size_MHz": 10.8, "highest_NQR_line_MHz": 5.88}, "As2": {"Vzz_1e21_V_per_m2": -5.03, "asymmetry": 0.16, "Vzz_axis": "towards a neighbouring O", "isotope": "75As", "quadrupole_coupling_size_MHz": 37.8, "highest_NQR_line_MHz": 19.0}, "O1": {"Vzz_1e21_V_per_m2": 11.2, "asymmetry": 0.21, "isotope": "17O", "quadrupole_coupling_size_MHz": 6.95, "highest_NQR_line_MHz": 2.07}, "O2": {"Vzz_1e21_V_per_m2": 11.6, "asymmetry": 0.21, "isotope": "17O", "quadrupole_coupling_size_MHz": 7.17, "highest_NQR_line_MHz": 2.13}, "O3": {"Vzz_1e21_V_per_m2": 12.6, "asymmetry": 0.02, "isotope": "17O", "quadrupole_coupling_size_MHz": 7.8, "highest_NQR_line_MHz": 2.34}, "O4": {"Vzz_1e21_V_per_m2": 12.6, "asymmetry": 0.03, "isotope": "17O", "quadrupole_coupling_size_MHz": 7.82, "highest_NQR_line_MHz": 2.35}, "O5": {"Vzz_1e21_V_per_m2": 11.8, "asymmetry": 0.29, "isotope": "17O", "quadrupole_coupling_size_MHz": 7.32, "highest_NQR_line_MHz": 2.16}, "O6": {"Vzz_1e21_V_per_m2": 11.9, "asymmetry": 0.09, "isotope": "17O", "quadrupole_coupling_size_MHz": 7.37, "highest_NQR_line_MHz": 2.21}}}, "structure": {"cell": {"a": 7.526, "b": 5.898, "c": 9.788, "beta": 91.14}, "sites": [["K", "2e", 0.0052, 0.25, 0.1937], ["K", "2e", 0.308, 0.25, 0.9181], ["K", "2e", 0.8647, 0.25, 0.5861], ["Eu", "2e", 0.5091, 0.25, 0.2849], ["As", "2e", 0.3144, 0.25, 0.5731], ["As", "2e", 0.7412, 0.25, 0.9109], ["O", "2e", 0.2027, 0.25, 0.4213], ["O", "2e", 0.5304, 0.25, 0.5312], ["O", "2e", 0.674, 0.25, 0.0751], ["O", "2e", 0.9619, 0.25, 0.8987], ["O", "4f", 0.2624, 0.0184, 0.6668], ["O", "4f", 0.3431, 0.5157, 0.1673]], "relaxed_in": "r²SCAN", "starting_structure": "a guess, made by putting other elements into another crystal's structure, and relaxing or resizing it with learned potentials"}, "ground_state": {"method": "r²SCAN", "program": "dft", "energy_above_hull_meV_per_atom": 0, "magnetic_order": "ferromagnetic", "kind_of_order_is_decided_in_this_method": false}, "notes_on_the_results": {"notes": ["In 10²¹ V/m², Vzz comes out as −13.6 (asymmetry 0.39) at Eu. That isn't given as a value, since the f shell isn't half full, and this calculation can't be relied on for which of its orbitals are filled.", "By Löwdin's projections, As1's p orbital along the axis of Vzz holds 0.68 electrons, and the two across it 0.69 each on average; As2's p orbital along the axis of Vzz holds 0.69 electrons, and the two across it 0.70 each on average. These counts move charge from anions to cations, so they compare only between sites with like neighbours, and to about 0.03 electron. In our tests an imbalance of under 0.2 electron followed the gradient poorly.", "Where the asymmetry is near 1, Vzz's sign and axis say little.", "The remaining notes are on the crystal's structure and ground state.", "The crystal's relaxation moved far from the starting structure.", "Its Eu has a moment of about 6 μB, which marks it as trivalent, or nearly so. The real trivalent ion has no moment in its ground state, since its orbital moment, which is left out here, cancels its spin. r²SCAN also puts its one empty majority-spin 4f level at or just above the Fermi level, which closes any real gap or makes it far too narrow.", "The magnetic order is undecided, since the lowest states are too close to rank with confidence."]}, "run_times": {"this_property": ["r²SCAN single point with electric field gradients (28 atoms, 96 k-points, spin-polarised): 72 s on 16 vCPUs (Intel Xeon).", "r²SCAN single point (28 atoms, 96 k-points, spin-polarised): 93 s on 16 vCPUs (Intel Xeon).", "Together these used 44 vCPU-minutes."]}}